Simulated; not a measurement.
{"formula": "BiAs3", "space_group": "R-3m", "property": "relaxed structure and formation energy", "method": {"name": "r²SCAN+rVV10", "program": "dft"}, "notes": ["The values with spin–orbit coupling rest on a further run, with no atom moved. All the others leave it out. In our tests on four compounds of Pb, formation energies lay 0.12 eV per atom below measured enthalpies on average without the coupling, and 0.03 below with it.", "The hull is built from a list of measured and predicted phases of these elements, in the same method. Most of those were relaxed by a learned potential and then loosely by DFT, which in a few left the potential's cell as it was.", "Without spin–orbit coupling, which lowers free atoms of Tl, Pb, Bi and Po, the cohesive energy is too high.", "The states at the Fermi level are averaged over about 0.1 eV.", "The formation energy is relative to rhombohedral Bi and grey As.", "Our list of phases has no other structure of this formula, so none was compared."], "structure": {"cell": {"a": 7.939, "c": 11.532}, "sites": [["Bi", "6c", 0, 0, 0.2398], ["As", "18h", 0.1573, 0.8427, 0.5535]], "relaxed_in": "r²SCAN+rVV10", "before_relaxation": {"source": "a calculated one, made by putting other elements into a structure from the Materials Project or the Crystallography Open Database and relaxing it with the learned potential PET-OMat", "space_group": "R-3m", "cell": {"a": 8.045, "c": 11.736}, "sites": [["Bi", "6c", 0, 0, 0.2399], ["As", "18h", 0.1579, 0.8421, 0.5529]]}}, "values": {"formation_energy_eV_per_atom": 0.005, "energy_above_hull_meV_per_atom": 28, "cohesive_energy_eV_per_atom": 2.93, "band_gap_eV": 0.0, "states_at_fermi_level_per_eV_per_atom": 0.12, "unenhanced_sommerfeld_coefficient_mJ_per_K2_per_mol_of_atoms": 0.29, "density_g_per_cm3": 6.87, "volume_Å3_per_atom": 26.23, "magnetic_order": "none", "formation_energy_with_spin_orbit_eV_per_atom": 0.027, "band_gap_with_spin_orbit_eV": 0.0, "states_at_fermi_level_with_spin_orbit_per_eV_per_atom": 0.11, "dimensions_of_bonding": 3, "is_polar": false, "nearest_neighbours_Å": {"As–As": 2.49, "Bi–As": 2.83}, "neighbours": {"Bi": "6 As (3 at 2.83 and 3 at 3.22 Å)", "As": "2 As at 2.49 Å (98° apart) and 2 Bi at 2.83 and 3.22 Å"}, "lowest_mixture_of_other_formulas": [{"formula": "BiAs", "space_group": "R3m", "share_of_atoms": 0.5, "formation_energy_eV_per_atom": -0.046, "structure_is_by_analogy": true}, {"formula": "As", "share_of_atoms": 0.5}], "energy_above_that_mixture_meV_per_atom": 28}, "notes_on_the_results": {"notes": ["DFT reaches this structure both by itself and after a learned potential has taken the relaxation's first steps. No distortion of lower symmetry was looked for, except any that an order of spins or orbitals brings, so the crystal may be unstable against one.", "Through its 6 As, Bi shares corners with 6 Bi (Bi–As–Bi 163°).", "No moments survive from a start with parallel spins.", "It has no gap, as the valence and conduction bands overlap, by at least 0.40 eV.", "With spin–orbit coupling it has no gap, as the valence and conduction bands overlap by at least 0.31 eV. Without it there is none, as they overlap by at least 0.40 eV. The two overlaps come from different k-points, so a change in them needn't all be the coupling's."], "on_the_method": {"known_error": "On compounds with a large volume per atom in our tests, it missed measured formation enthalpies by 0.06 eV per atom and volumes by 1.7% on average. Its competing phases and elements may have used any of our builds. Put on one zero, their energies agreed within 0.13 meV per atom in nine of ten, but about one magnetic run in fifty ended in another state."}}, "run_times": {"relaxation_and_ground_state": ["r²SCAN+rVV10 single point, 4 runs (8 atoms): from 8 s (175 k-points, light settings) to 11 s (175 k-points, spin-polarised, light settings) on 4 vCPUs (AMD EPYC), summing to 39 s.", "r²SCAN+rVV10 relaxation, 3 runs (8 atoms): from 15 s (175 k-points, 11 steps) to 20 s (200 k-points, 8 steps) on 16 vCPUs, summing to 52 s.", "r²SCAN+rVV10 relaxation, 3 runs (8 atoms): from 11 s (50 k-points, 7 steps) to 20 s (80 k-points, 8 steps) on 4 vCPUs, summing to 50 s.", "r²SCAN+rVV10 single point with band energies, 2 runs (8 atoms, 200 k-points): 9 s (bands at 162 k-points) and 18 s (bands at 476 k-points) on 16 vCPUs (AMD EPYC).", "r²SCAN+rVV10 single point with band energies, 2 runs (8 atoms, 200 k-points): 22 s (bands at 29 k-points) and 24 s (bands at 30 k-points) on 4 vCPUs (Intel Xeon).", "r²SCAN+rVV10 single point with density of states (8 atoms, 108 k-points, 864-point k-mesh for the density of states): 9 s on 16 vCPUs (AMD EPYC).", "r²SCAN+rVV10+SOC single point with density of states (8 atoms, 108 k-points, 864-point k-mesh for the density of states): 61 s on 16 vCPUs (AMD EPYC).", "r²SCAN+rVV10+SOC single point with band energies (8 atoms, 108 k-points, bands at 10 k-points): 8 s on 16 vCPUs (AMD EPYC).", "Together these used 51 vCPU-minutes."]}}